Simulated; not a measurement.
{"title": "First ligand exchange, on hydroxylated bixbyite In₂O₃(111), with 3.4 bridging OH per nm²: SiH₂(NEt₂)₂ binds at O–H and loses NEt₂ as HNEt₂", "sort": "first ligand exchange", "process": "Steps of this sort occur in a precursor's half-cycle of atomic layer deposition. These molecules and this surface are one of many combinations that were calculated for comparison, and need not be a working process.", "equation": "O–H* + SiH₂(NEt₂)₂ → O–SiH₂(NEt₂)* + HNEt₂", "notation": "A star marks what is bound to the surface. NEt₂ is diethylamido.", "surface": "hydroxylated bixbyite In₂O₃(111), with 3.4 bridging OH per nm²", "molecules": ["SiH₂(NEt₂)₂, bis(diethylamino)silane (BDEAS)", "HNEt₂, diethylamine"], "series": [{"series": "on several surfaces: SiH₂(NEt₂)₂ binds at X–H and loses NEt₂ as HNEt₂", "what_changes": "the surface", "here": "hydroxylated bixbyite In₂O₃(111), with 3.4 bridging OH per nm²"}, {"series": "on hydroxylated bixbyite In₂O₃(111), with 3.4 bridging OH per nm²: SiH₂L₂ binds at O–H and loses L as HL", "what_changes": "the ligand L", "here": "NEt₂"}], "method": {"slab": "The slab was cut from the bulk crystal, with 3 trilayers, of which the lowest is held. Water was split on it, at places that were sought with the learned potential PET-MAD and ranked in r²SCAN+rVV10. Its back has the same ending, which is held too. The cell has r²SCAN+rVV10's own lattice constants. For this record DFT relaxed all but the 49 held atoms of the slab's 138 (In₄₈H₁₂O₇₈), in a periodic cell of 14.32 by 14.32 Å at 120° (1.78 nm²) that is 30 Å high.", "dft": "Plane-wave PAW DFT in our DFT code, with a cutoff of 540 eV (around which the plane waves fade out), the Γ point alone, Gaussian smearing of 0.01 eV and a dipole correction. Each gas is one molecule in a box, at the same cutoff. Structures were converged on r²SCAN+rVV10's own forces, to 0.03 eV/Å unless a doubt says otherwise, by our optimiser, in which a learned potential only chooses the next point. Each energy is then a single point with a search for lower electronic states, magnetic ones included. The values in HSE06-D3(BJ), rev-vdW-DF2 and RPBE are such single points on r²SCAN+rVV10's structures, and not those methods' own minima or saddles. RPBE has no dispersion term, so can put a state that dispersion binds, as it does a large adsorbed molecule, far too high.", "search": "Paths were searched with the potential PET-MAD (PET-MAD-S 1.6, learned from r²SCAN without spin), with D3(BJ) added. From 18 choices of reacting atoms it relaxed 224 poses with the bonds half made, tried to climb from 32 of them to saddles, and drove the bonds from 20 other starts, and found 21 paths, repeats included. The choices were of these sorts: at an OH bonded to two In, with that group's own hydrogen; at an OH bonded to three In, with that group's own hydrogen; at an OH bonded to three In, with the proton of a neighbour, an OH bonded to three In; at an OH bonded to three In, with the proton of a neighbour, an OH bonded to two In; at an OH bonded to two In, with the proton of a neighbour, an OH bonded to three In; at an O atom bonded to three In, with the proton of a neighbour, an OH bonded to two In. A second learned potential made 192 further searches for saddles and relaxed 200 poses of the adsorbed gas. The path that is given began as the second potential's proposal. 8 of the lowest paths were then tried in DFT. The record gives one that runs downhill from the gas if there is one, and otherwise the lowest, preferring those without side reactions. A lower path, or another reaction altogether, may exist. Any barrier between the gas and the path's start wasn't searched for in DFT.", "warnings": "The optimiser's points go through the program's interface for dynamics, which can warn of a trajectory's energy whenever the search jumps to an unrelated structure. A real change of electronic state at a given structure shows against its single point, and is then listed as a doubt."}, "known_errors": ["This sort of step missed our check against measurements. Against 4 measured apparent activation energies, of silanes with silica's OH and of water with Al–CH₃, with zero-point terms added, r²SCAN+rVV10 was off by 0.27 eV on average (31% of their mean size), and too low in 2. On the same structures the error was 0.26 eV (30%) in HSE06-D3(BJ), 0.28 eV (33%) in rev-vdW-DF2, 0.48 eV (56%) in RPBE. Of 5 differences over 0.3 eV between those cases, r²SCAN+rVV10 had the right sign in 3, and was off by 0.45 eV (55%) on average. One reference was measured in supercritical CO₂, and one is our slope through two measured rates. No barrier of a metal precursor, or on a nitride, was checked. As a rough test of energies, one molecule's ligand exchanges in r²SCAN+rVV10 released this share of a whole cycle's measured heat, which includes the film's condensation: 72% for Al₂O₃.", "In 97 random steps of this kind, searched with one potential, a second search with twice the tries found a path more than 0.1 eV lower, or one with no barrier, in 16, where barriers averaged 0.9 eV. Three slower ones hadn't ended, and neither search can find a mechanism that wasn't among its routes.", "On our structures, mostly of non-metals, VASP's single points repeated 133 of r²SCAN+rVV10's barriers to 0.008 eV on average (1% of their mean size), and 159 reaction energies to 0.012 eV (1%). A finer k-mesh moved such values by under 0.01 eV on average (under 1%), and by 0.17 eV at most.", "Energies are electronic ones, extrapolated to no smearing, with no zero-point, thermal or entropy terms and no spin–orbit coupling. They hold for this slab and coverage, and the slab's size wasn't varied for this case."], "doubts": ["Some of these results are doubtful; see the notes after them."], "reacting_bonds": {"site_and_mechanism": "at an OH bonded to two In, with the proton of a neighbour, an OH bonded to three In", "bonds_to_form": ["H134–N159", "Si139–O130"], "bonds_to_break": ["O128–H134"], "pairs_that_the_search_drew_together": ["H138–O128"], "bonds_free_to_break_or_stay": ["Si139–N159", "O130–H138"]}, "outcome": "No saddle was found, and the barrier is unknown. The path ran downhill, but from a shallow minimum 0.49 eV above the adsorbed complex, and the way there wasn't calculated. So from that complex this path needs at least that much.", "values": [{"quantity": "barrier", "definition": "No saddle was found, in r²SCAN+rVV10. The other methods didn't test that.", "eV": null}, {"quantity": "adsorption energy", "definition": "The energy of the adsorbed complex less that of the reactants apart. It's negative where the gas binds. The value includes a change of the surface's own, in which In111–O131 parted. Places near the reacting sites were searched, and DFT also began from the lowest pose of a separate search over the whole face.", "eV": {"r²SCAN+rVV10": -1.71, "HSE06-D3(BJ)": -1.81, "rev-vdW-DF2": -1.2, "RPBE": 0.87}, "agreement": "The slab's 3 methods with dispersion agree on the sign, and span 0.61 eV, or 36% of r²SCAN+rVV10's value. RPBE, without dispersion, has the opposite sign to r²SCAN+rVV10."}, {"quantity": "reaction energy", "definition": "The energy of the products apart less that of the reactants apart. It's negative where the step releases energy. The surface after was relaxed from this path's end, and may not be in its lowest form.", "eV": {"r²SCAN+rVV10": -1.2, "HSE06-D3(BJ)": -1.26, "rev-vdW-DF2": -0.9, "RPBE": -0.01}, "agreement": "The slab's 3 methods with dispersion agree on the sign, and span 0.36 eV, or 30% of r²SCAN+rVV10's value."}, {"quantity": "reaction energy to the lowest product found", "definition": "The same equation's energy, to the lowest product of a separate search over sites and conformers, which a learned potential proposed and DFT relaxed. No path to that product was calculated. This case's series take this value. Its route or site, before it relaxed: at an OH bonded to two In, with the proton of a neighbour, an OH bonded to three In. In it O128 is bonded to H138, In108, In105 and In115; O130 is bonded to Si139 and In115; H138 is bonded to O128; Si139 is bonded to H140, H141, O130 and N144.", "eV": {"r²SCAN+rVV10": -1.42, "HSE06-D3(BJ)": -1.49, "rev-vdW-DF2": -1.09, "RPBE": -0.18}, "agreement": "The slab's 3 methods with dispersion agree on the sign, and span 0.40 eV, or 28% of r²SCAN+rVV10's value. RPBE, without dispersion, has the same sign as r²SCAN+rVV10."}, {"quantity": "reaction energy before anything leaves", "definition": "The energy of the path's end less that of the reactants apart.", "eV": {"r²SCAN+rVV10": -1.46, "HSE06-D3(BJ)": -1.51, "rev-vdW-DF2": -1.14, "RPBE": 0.93}, "agreement": "The slab's 3 methods with dispersion agree on the sign, and span 0.37 eV, or 25% of r²SCAN+rVV10's value. RPBE, without dispersion, has the opposite sign to r²SCAN+rVV10."}, {"quantity": "desorption energy of what leaves", "definition": "The energy of the products apart less that of the path's end. It includes the surface's relaxation afterwards, and no barrier to it was searched for.", "eV": {"r²SCAN+rVV10": 0.26, "HSE06-D3(BJ)": 0.25, "rev-vdW-DF2": 0.24, "RPBE": -0.93}, "agreement": "The slab's 3 methods with dispersion agree on the sign, and span 0.02 eV, or 8% of r²SCAN+rVV10's value. RPBE, without dispersion, has the opposite sign to r²SCAN+rVV10."}], "notes": ["DFT's first path began at -1.22 eV from the reactants apart in r²SCAN+rVV10, had no saddle, and left the barrier unknown. It then tried the proposed paths that have saddles. That gave a path whose saddles and end reach -1.25 eV, and whose last energy, with any further reactions, is -0.42 eV. It was less sound or not clearly better, so this record gives the first. The first's last energy is -1.20 eV."], "states": {"about": "All of these are r²SCAN+rVV10's, unless a key names another method. An atom's number is its place in the cell, and a bonded neighbour is any atom within about 1.3 times the sum of the covalent radii, which at a saddle can be a mere contact. Energies count from the surface before the step, with any arriving gas far away. Stiff vibrations are the harmonic ones above 1300 cm⁻¹, of the atoms around the reacting bonds alone. A slab's gap and edges are those of the whole thin slab at its k-points, surface states and underside included, so they aren't the material's own. Where a molecule has no bound empty level, its LUMO is a state of its box. The dipole is the whole cell's, and is positive where its positive end is on top.", "in_order": [{"state": "the surface before the step", "is": "a minimum", "lengths_Å": {"O128–H134": 0.96, "H138–O128": 3.86, "O130–H138": 0.96}, "stiff_vibrations_per_cm": [3813, 3833], "bonded_neighbours_Å": {"O128": "H134 0.96, In108 2.28, In115 2.31, In105 2.43", "O130": "H138 0.96, In115 2.25, In109 2.29", "H134": "O128 0.96", "H138": "O130 0.96"}, "bader_charges_e": {"O128": -1.26, "O130": -1.25, "H134": 0.57, "H138": 0.55}, "gap_eV": {"r²SCAN+rVV10": 1.77, "HSE06-D3(BJ)": 2.74}, "band_edges_from_the_vacuum_eV": {"r²SCAN+rVV10": {"highest_filled": -5.77, "lowest_empty": -4.0}, "HSE06-D3(BJ)": {"highest_filled": -6.43, "lowest_empty": -3.69}}, "dipole_e_Å": 0.02}, {"state": "the arriving gas", "is": "a molecule of SiC₈H₂₂N₂", "lengths_Å": {"Si139–N159": 1.71}, "bonded_neighbours_Å": {"Si139": "H140 1.49, H141 1.49, N144 1.71, N159 1.71", "N159": "C158 1.45, C160 1.46, Si139 1.71"}, "bader_charges_e": {"Si139": 3.02, "N159": -1.55}, "homo_lumo_gap_eV": {"r²SCAN+rVV10": 4.79, "HSE06-D3(BJ)": 5.15}}, {"state": "the adsorbed complex", "is": "a minimum off the path, the lowest that was found with the gas whole, which may lie at another site", "energy_eV": -1.71, "lengths_Å": {"Si139–N159": 1.85, "Si139–O123": 1.73, "H140–In111": 1.98}, "bonded_neighbours_Å": {"In111": "H140 1.98, O120 2.13, O93 2.14, O100 2.18, O86 2.19, O123 2.35", "O123": "Si139 1.73, In114 2.14, In111 2.35, In112 2.42", "Si139": "H141 1.52, H140 1.65, O123 1.73, N144 1.75, N159 1.85", "H140": "Si139 1.65, In111 1.98", "N159": "C158 1.48, C160 1.49, Si139 1.85, In112 2.41"}, "bader_charges_e": {"In111": 1.91, "O123": -1.48, "Si139": 3.08, "H140": -0.62, "N159": -1.4, "sum over the atoms from the gas": 0.27}, "gap_eV": {"r²SCAN+rVV10": 0.98, "HSE06-D3(BJ)": 1.84}, "dipole_e_Å": 0.12, "other_bonds_since_the_reactants": "In102–O131, In111–H140, In112–N159 and O123–Si139 formed, and In111–O131 parted"}, {"state": "the path's start", "is": "a minimum", "energy_eV": -1.22, "lengths_Å": {"H134–N159": 1.5, "Si139–O130": 1.7, "O128–H134": 1.08, "H138–O128": 3.15, "Si139–N159": 1.91, "O130–H138": 0.96}, "other_bonds_since_the_reactants": "In109–N144 formed, and In109–O130 parted"}, {"state": "the path's end", "is": "a minimum", "energy_eV": -1.46, "lengths_Å": {"H134–N159": 1.05, "Si139–O130": 1.68, "O128–H134": 1.67, "H138–O128": 3.28, "Si139–N159": 2.07, "O130–H138": 0.96}, "bonded_neighbours_Å": {"O128": "In108 2.15, In115 2.18, In105 2.23", "O130": "H138 0.96, Si139 1.68, In115 2.36", "H134": "N159 1.05", "H138": "O130 0.96", "Si139": "H141 1.49, H140 1.50, O130 1.68, N144 1.86, N159 2.07", "N159": "H134 1.05, C160 1.49, C158 1.49, Si139 2.07"}, "bader_charges_e": {"O128": -1.28, "O130": -1.45, "H134": 0.48, "H138": 0.62, "Si139": 3.03, "N159": -1.24}, "gap_eV": {"r²SCAN+rVV10": 1.8, "HSE06-D3(BJ)": 2.77}, "dipole_e_Å": 0.45, "other_bonds_since_the_reactants": "In109–N144 formed, and In109–O130 parted"}, {"state": "the surface after the step", "is": "a minimum", "lengths_Å": {"Si139–O130": 1.58, "H138–O128": 4.11, "O130–H138": 2.73}, "stiff_vibrations_per_cm": [2034, 2194, 3677], "bonded_neighbours_Å": {"O128": "In108 2.08, In115 2.14, In105 2.16", "O130": "Si139 1.58, In115 2.09", "H138": "O124 0.96", "Si139": "H141 1.49, H140 1.51, O130 1.58, N144 1.78"}, "bader_charges_e": {"O128": -1.25, "O130": -1.55, "H138": 0.58, "Si139": 3.04}, "gap_eV": {"r²SCAN+rVV10": 1.74, "HSE06-D3(BJ)": 2.72}, "band_edges_from_the_vacuum_eV": {"r²SCAN+rVV10": {"highest_filled": -5.75, "lowest_empty": -4.01}, "HSE06-D3(BJ)": {"highest_filled": -6.45, "lowest_empty": -3.73}}, "dipole_e_Å": -0.05, "other_bonds_since_the_reactants": "In109–N144 and O124–H138 formed, and In109–O130 parted"}, {"state": "the leaving gas", "is": "a molecule of C₄H₁₁N", "lengths_Å": {"H134–N159": 1.02}, "bonded_neighbours_Å": {"H134": "N159 1.02", "N159": "H134 1.02, C160 1.45, C158 1.46"}, "bader_charges_e": {"H134": 0.33, "N159": -1.04}, "homo_lumo_gap_eV": {"r²SCAN+rVV10": 5.15, "HSE06-D3(BJ)": 5.58}}]}, "structures": {"about": "Positions in Å of the reacting groups and the atoms that hold them, with the vacuum along +z. The slab is periodic in its plane, so two bonded atoms may be printed a cell apart. The minima and saddles are r²SCAN+rVV10's.", "the path's start": "In105 5.38 9.46 14.12; In108 7.17 12.38 14.25; In109 0.07 12.39 14.45; In115 3.84 12.64 14.30; O128 5.45 11.45 15.31; O130 2.79 12.76 16.39; H134 5.02 11.26 16.29; H138 3.42 13.37 16.78; Si139 2.40 11.29 17.15; H140 2.35 10.08 16.23; H141 2.08 11.35 18.61; C142 -0.28 9.86 18.38; C143 -0.26 10.42 16.96; N144 0.54 11.64 16.72; C145 0.08 12.76 17.58; C146 -1.42 13.02 17.62; H147 0.69 9.47 18.70; H148 -0.60 10.60 19.11; H149 -1.00 9.03 18.42; H150 0.13 9.64 16.29; H151 -1.29 10.62 16.64; H152 0.43 12.59 18.61; H153 0.58 13.66 17.22; H154 -1.97 12.21 18.09; H155 -1.84 13.19 16.62; H156 -1.60 13.92 18.21; C157 3.88 8.80 18.86; C158 4.60 9.51 17.71; N159 4.23 10.93 17.52; C160 4.75 11.79 18.60; C161 5.85 12.74 18.15; H162 2.81 8.71 18.65; H163 3.99 9.32 19.81; H164 4.28 7.79 18.98; H165 5.68 9.45 17.86; H166 4.38 8.98 16.79; H167 3.93 12.37 19.04; H168 5.13 11.17 19.42; H169 6.70 12.19 17.74; H170 5.49 13.42 17.38; H171 6.20 13.35 19.00", "the path's end": "In105 5.38 9.50 14.15; In108 7.14 12.36 14.25; In109 0.06 12.40 14.42; In115 3.88 12.61 14.31; O128 5.47 11.45 15.25; O130 2.79 12.69 16.40; H134 4.74 11.09 16.71; H138 3.32 13.40 16.77; Si139 2.24 11.31 17.18; H140 2.26 10.06 16.34; H141 2.08 11.36 18.66; C142 -0.43 9.97 18.47; C143 -0.39 10.49 17.04; N144 0.46 11.68 16.78; C145 0.03 12.85 17.61; C146 -1.46 13.15 17.61; H147 0.53 9.58 18.82; H148 -0.75 10.74 19.18; H149 -1.16 9.15 18.52; H150 -0.02 9.69 16.38; H151 -1.40 10.72 16.70; H152 0.37 12.70 18.65; H153 0.56 13.72 17.22; H154 -2.04 12.38 18.13; H155 -1.86 13.25 16.60; H156 -1.62 14.10 18.13; C157 3.68 8.78 18.93; C158 4.49 9.40 17.80; N159 4.22 10.84 17.60; C160 4.78 11.70 18.68; C161 5.83 12.68 18.17; H162 2.62 8.76 18.69; H163 3.80 9.33 19.87; H164 4.01 7.76 19.09; H165 5.56 9.27 17.98; H166 4.26 8.89 16.86; H167 3.96 12.24 19.16; H168 5.21 11.06 19.45; H169 6.66 12.14 17.71; H170 5.41 13.34 17.41; H171 6.20 13.28 19.00"}, "notes_on_the_results": {"doubts": ["Another proposed path, which might be lower, came to nothing in DFT. The path has a hump, at which no saddle was found."]}, "run_times": ["search for the step's paths with the learned potential PET-MAD and D3(BJ) (171 atoms): 10,188 s on 16 vCPUs (AMD EPYC).", "first guesses at the step's saddles with the learned potential PET-MAD and D3(BJ) (171 atoms): 1,116 s on 16 vCPUs (AMD EPYC).", "searches for saddles and their ends with a learned potential, and not DFT, 3 runs (171 atoms): 35 to 619 s each on one shared H100.", "turning groups about their bonds, with no energies: 3 s on 4 vCPUs (AMD EPYC).", "relaxations with a learned potential, and not DFT, 2 runs (155 to 171 atoms): 31 to 66 s each on one shared H100.", "checks of the proposed structures with the learned potential PET-MAD and D3(BJ), 2 runs (171 atoms): 74 to 4,946 s each on 8 vCPUs (AMD EPYC).", "r²SCAN+rVV10 relaxation in our DFT code, with the learned potential PET-MAD choosing the steps, 12 runs (138 to 171 atoms): 40 to 327 s each on 16 vCPUs (AMD EPYC, AMD EPYC 9755, Intel Xeon).", "r²SCAN+rVV10 single point in our DFT code, with a search for lower electronic states, 17 runs (138 to 171 atoms): 89 to 212 s each on 16 vCPUs (AMD EPYC, AMD EPYC 9755, Intel Xeon, Intel Xeon 6975P-C).", "r²SCAN+rVV10 relaxation of a molecule in our DFT code, with the learned potential PET-MAD choosing the steps (33 atoms): 34 s on 16 vCPUs (AMD EPYC).", "r²SCAN+rVV10 single point of a molecule in our DFT code, with a search for lower electronic states (33 atoms): 33 s on 16 vCPUs (AMD EPYC).", "r²SCAN+rVV10 search for saddles and their ends in our DFT code, with the learned potential PET-MAD choosing the steps, 5 runs (171 atoms): 791 to 9,599 s each on 16 vCPUs (AMD EPYC 9755, Intel Xeon).", "search for the lowest product with the learned potential PET-MAD and D3(BJ) (171 atoms): 825 s on 16 vCPUs (AMD EPYC).", "relaxations with the learned potential PET-MAD and D3(BJ) (155 atoms): 249 s on 16 vCPUs (Intel Xeon).", "r²SCAN+rVV10 relaxation of a molecule in our DFT code, with the learned potential PET-MAD choosing the steps, 3 runs (16 atoms): 37 to 50 s each on 8 vCPUs (AMD EPYC, AMD EPYC 9755, Intel Xeon).", "r²SCAN+rVV10 single point of a molecule in our DFT code, with a search for lower electronic states, 3 runs (16 atoms): 42 to 103 s each on 8 vCPUs (AMD EPYC, AMD EPYC 9755).", "rev-vdW-DF2 single point in our DFT code, with a search for lower electronic states, 2 runs (138 to 155 atoms): 73 to 184 s each on 16 vCPUs (AMD EPYC, AMD EPYC 9755).", "RPBE single point in our DFT code, with a search for lower electronic states, 2 runs (138 to 155 atoms): 128 to 209 s each on 16 vCPUs (Intel Xeon).", "HSE06-D3(BJ) single point in our DFT code, with a search for lower electronic states (155 atoms): 20 s on one H100.", "ωB97M-V single point in our DFT code, with a search for lower electronic states (155 atoms): 45 s on one H100.", "rev-vdW-DF2 single point of a molecule in our DFT code, with a search for lower electronic states (33 atoms): 24 s on 16 vCPUs (AMD EPYC).", "RPBE single point of a molecule in our DFT code, with a search for lower electronic states (33 atoms): 16 s on 16 vCPUs (AMD EPYC).", "HSE06-D3(BJ) single point of a molecule in our DFT code, with a search for lower electronic states (33 atoms): 10 s on one H200.", "rev-vdW-DF2 single point of a molecule in our DFT code, with a search for lower electronic states, 2 runs (16 atoms): 25 to 44 s each on 8 vCPUs (AMD EPYC, AMD EPYC 9755).", "RPBE single point of a molecule in our DFT code, with a search for lower electronic states, 2 runs (16 atoms): 19 s each on 8 vCPUs (AMD EPYC, AMD EPYC 9755).", "HSE06-D3(BJ) single point of a molecule in our DFT code, with a search for lower electronic states, 2 runs (16 atoms): 35 to 41 s each on 8 vCPUs (AMD EPYC, AMD EPYC 9755).", "HSE06-D3(BJ) single point in our DFT code, with a search for lower electronic states (138 atoms): 16 s on one H200.", "rev-vdW-DF2 single points on 3 structures in our DFT code, with a search for lower electronic states (171 atoms): 605 s on 16 vCPUs (AMD EPYC 9755).", "RPBE single points on 3 structures in our DFT code, with a search for lower electronic states (171 atoms): 389 s on 16 vCPUs (AMD EPYC 9755).", "HSE06-D3(BJ) single points on 3 structures in our DFT code, with a search for lower electronic states (171 atoms): 59 s on one H100.", "r²SCAN+rVV10 force constants by finite differences in our DFT code, 8 runs (33 to 171 atoms): 450 to 4,175 s each on 16 vCPUs (AMD EPYC, AMD EPYC 9755).", "r²SCAN+rVV10 force constants by finite differences in our DFT code, 2 runs (16 atoms): 297 to 439 s each on 8 vCPUs (AMD EPYC, AMD EPYC 9755).", "rev-vdW-DF2 single points on 4 structures in our DFT code, with a search for lower electronic states (171 atoms): 676 s on 16 vCPUs (AMD EPYC 9755).", "RPBE single points on 4 structures in our DFT code, with a search for lower electronic states (171 atoms): 451 s on 16 vCPUs (AMD EPYC 9755).", "HSE06-D3(BJ) single points on 4 structures in our DFT code, with a search for lower electronic states (171 atoms): 87 s on one H100."]}